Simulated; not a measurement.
{"formula": "BaZnIn", "space_group": "P-6m2", "property": "electric field gradients and quadrupole couplings", "method": {"name": "r²SCAN", "program": "dft", "known_error": "In our tests on 74 crystals, 83 quadrupole couplings of various elements lay typically 10% from the measured ones, and within 25% four times in five, though small ones can be far off."}, "notes": ["The gradients are for atoms at rest. Vzz is the tensor's principal value of largest size. A coupling is the size of eQVzz/h, for the isotope's tabulated quadrupole moment Q (Stone, IAEA, INDC(NDS)-0833, 2021).", "Spin–orbit coupling is left out, which can move the gradients at and beside In. In our tests it moved some heavy elements' by next to nothing, and Bi's in Bi₂Se₃ by over half."], "caution": "Some of these results are doubtful; see the notes after them.", "structure": {"cell": {"a": 4.96, "c": 4.401}, "sites": [["Ba", "1a", 0, 0, 0], ["Zn", "1d", "1/3", "2/3", 0.5], ["In", "1f", "2/3", "1/3", 0.5]], "relaxed_in": "r²SCAN", "starting_structure": "a calculated one from the Alexandria database"}, "values": {"sites": {"Ba": {"Vzz_1e21_V_per_m2": -1.49, "asymmetry": 0.0, "isotope": "137Ba", "quadrupole_coupling_size_MHz": 8.51, "highest_NQR_line_MHz": 4.26}, "Zn": {"Vzz_1e21_V_per_m2": 11.3, "asymmetry": 0.0, "isotope": "67Zn", "quadrupole_coupling_size_MHz": 33.4, "highest_NQR_line_MHz": 10.0}, "In": {"Vzz_1e21_V_per_m2": 15.5, "asymmetry": 0.0, "Vzz_axis": "along c", "isotope": "115In", "quadrupole_coupling_size_MHz": 289, "highest_NQR_line_MHz": 48.1}}}, "ground_state": {"method": "r²SCAN", "program": "dft", "energy_above_hull_meV_per_atom": 65, "magnetic_order": "none"}, "notes_on_the_results": {"notes": ["By Löwdin's projections, In's p orbital along the axis of Vzz holds 0.71 electrons, and the two across it 0.99 each on average. These counts move charge from anions to cations, so they compare only between sites with like neighbours, and to about 0.03 electron. In our tests such counts followed large changes of a gradient, but not always those of about 10%.", "At Ba and Zn, a coarser mesh of k-points may change the gradient by up to a quarter, or by 0.04 × 10²¹ V/m² where it is small.", "The remaining notes are on the crystal's structure and ground state.", "Another structure of this formula, one from Alexandria in space group C2/m, lies 10 meV per atom below the crystal."]}, "run_times": {"this_property": ["r²SCAN single point with electric field gradients (3 atoms, 13,225 k-points): 25 s on 16 vCPUs (Intel Xeon).", "r²SCAN single point with electric field gradients (3 atoms, 5,491 k-points): 54 s on 4 vCPUs (Intel Xeon).", "r²SCAN single point (3 atoms, 2,940 k-points): 30 s on 4 vCPUs (Intel Xeon).", "Together these used 12 vCPU-minutes."]}}